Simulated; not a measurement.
{"step": "MoCp2Cl2* → Mo(cyclo[CCHCHCHCH])CpCl2* + H*", "abbreviations": {"Cp": "cyclopentadienyl, C5H5"}, "face": "Mo(110)", "about": "Part of a network of reactions for the thermal atomic layer deposition of Mo on itself. The slab was cut from the crystal at rev-vdW-DF2's lattice (a = 3.149 Å), and is 6.7 Å thick, with its lowest 50% of atoms held. In rev-vdW-DF2's tests of this slab with Cl, CO and an adatom, a finer k-mesh than the energies' moved an energy of adsorption by up to 0.03 eV (1.5%), a wider cell (where the site was the same) by 0.02 eV (0.8%), and more held layers by 0.02 eV (0.9%), where the percentages are of those energies' mean size. ", "method": "Plane-wave PAW DFT in our DFT code. rev-vdW-DF2 made the structures and vibrations, from starts that learned potentials proposed, and r²SCAN+rVV10, optB88-vdW and RPBE are single points on those structures. optB88-vdW is close kin to rev-vdW-DF2, so their agreement shows little, and RPBE has no dispersion, so it binds large fragments too weakly. A star marks what is adsorbed. Each fragment is alone in its cell on a clean face, where a film that grows is crowded and rough. Energies are electronic, with no zero-point energy unless they say so. The slab is Mo100, with its lowest 50 atoms held, in a cell of 1.75 nm² by 27.5 Å, with a dipole correction. Its k-mesh is 2×2 shifted for structures and 3×3 for energies, which are extrapolated from a Gaussian smearing of 0.2 eV. Each energy had a search for lower electronic states. rev-vdW-DF2's also tested for a magnet, and the other methods have spin only where it found one. Wavenumbers are with the slab held still, so by the reduced mass the stretch of a bond to one of its atoms is too low, by up to about half where that atom is much the lighter. Reactants and products are each at their lowest found, and apart, from runs that aren't among those timed here. For a metal complex that any cycle doses, a whole silane, H2, O2, O3 and N2O, that is only among the forms in which it lands from the gas. Free molecules and solids were relaxed in rev-vdW-DF2 too, in cells and meshes of their own, and each method has one cutoff for them and the slab. Atoms count as bonded within 1.22 times the sum of their covalent radii plus 0.1 Å, and hollows of different stacking aren't told apart.", "search": "The learned potential PET-MAD began 18 scans and 40 guesses with the bonds half made, and refined the lowest, which it also tried at 24 other places. Another learned potential climbed from 32 copies of the lowest tops. A second search began from a low pose of MoCp2Cl2* that DFT had relaxed. DFT tried 2 of the lowest paths, and a lower one may exist. Moves between sites and conformers are taken to be faster than the step. One calculator jumped between all these structures, which is the likely cause of any warning on its trajectory's energy.", "known_errors": ["Against 15 barriers of small molecules on Ru, Rh, Ir and NiAl, derived from measurements (three are those of functionals that match molecular beams, one of them RPBE), the mean absolute error was 0.41 eV (46% of the mean size) in rev-vdW-DF2, 0.50 (55%) in r²SCAN+rVV10, 0.35 (39%) in optB88-vdW and 0.16 (18%) in RPBE. On average rev-vdW-DF2 put the 7 from the gas 0.56 eV (77%) too low, the 5 splittings on the surface 0.29 eV (31%) too low and the 3 recombinations 0.28 eV (22%) too high. In rev-vdW-DF2, 29 differences between them of over 0.2 eV (0.87 on average) were 58% off, and 86% had the right sign. So rev-vdW-DF2 missed our pass mark (0.2 eV and 25%, with differences under 50% off and 85% right in sign). RPBE met it. Trends between faces are barely tested. No measured case had a halogen, a precursor or a large ligand, or was on Mo or a silicide.", "In all 26 whole reactions that were checked against tabulated enthalpies (of metal halides, carbonyls and RuO₄), all four methods put the way from the gaseous precursor to the film too far uphill, by a mean 1.6 to 1.9 eV a molecule (47% to 57% of the mean size). Their spread doesn't show this error, and how it's shared among the steps is unknown.", "A random 162 steps were searched again on PET-MAD alone, about three times as hard and from another seed. In rev-vdW-DF2 its top was over 0.1 eV lower (about 14% of a typical barrier) in 24, and that much higher in 11. Only 10 of the lower ones were converged saddles that lead to the products, and those were at most 0.5 eV lower.", "As a test of the program alone, VASP made r²SCAN+rVV10 single points on the same structures for 1099 steps of smaller fragments without spin. Its barriers differed from our DFT code's by a mean 0.004 eV (0.6% of their mean size), and by at most 0.03."], "outcome": "The top is a saddle that was converged on DFT's forces, with a negative curvature along its mode. DFT relaxations from its two sides gave the structures before and after it. Those could stop at 0.05 eV/Å, so either may be a shelf and no true minimum.", "top_above_the_reactants_eV": {"rev-vdW-DF2": 0.02, "r²SCAN+rVV10": 0.02, "optB88-vdW": 0.03, "RPBE": 0.03, "range": "0.01 eV, of values near zero (0.01 eV without RPBE)"}, "top_above_the_free_molecule_eV": {"rev-vdW-DF2": -3.26, "r²SCAN+rVV10": -3.59, "optB88-vdW": -3.06, "RPBE": -0.89, "range": "2.70 eV, 100% of their mean size (0.53 eV without RPBE)", "signs": "agree"}, "reaction_energy_eV": {"rev-vdW-DF2": -3.82, "r²SCAN+rVV10": -4.05, "optB88-vdW": -3.72, "RPBE": -3.12, "range": "0.93 eV, 25% of their mean size (0.33 eV without RPBE)", "signs": "agree"}, "rates": {"about": "By transition-state theory, at kT/h over the highest in free energy of the top and the two sides, with no tunnelling, diffusion or count of equivalent paths. Where two fragments meet, a constant is per site, and is to be multiplied by both coverages. The adsorbate's atoms vibrate harmonically on a rigid slab, with imaginary modes and those under 50 cm⁻¹ raised to that, which understates the entropy of what is loosely bound.", "°C": [200, 300, 400], "forward": {"rev-vdW-DF2_zero_point_change_to_the_top_eV": -0.05, "rev-vdW-DF2_prefactor_over_the_top_at_300_°C_per_s": "5.9e+12", "log10_rate_constant_per_s": {"rev-vdW-DF2": [13.0, 13.1, 13.1], "r²SCAN+rVV10": [13.0, 13.1, 13.1], "optB88-vdW": [13.0, 13.0, 13.0], "RPBE": [13.0, 13.0, 13.0], "range": [0.0, 0.1, 0.1], "range_without_RPBE": [0.0, 0.1, 0.1]}}, "backward": {"rev-vdW-DF2_zero_point_change_to_the_top_eV": 0.07, "rev-vdW-DF2_prefactor_over_the_top_at_300_°C_per_s": "5.4e+13", "log10_rate_constant_per_s": {"rev-vdW-DF2": [-28.0, -20.7, -15.5], "r²SCAN+rVV10": [-30.5, -22.7, -17.3], "optB88-vdW": [-27.0, -19.8, -14.8], "RPBE": [-20.6, -14.6, -10.4], "range": [9.9, 8.1, 6.9], "range_without_RPBE": [3.5, 2.9, 2.5]}}, "from_the_gas": {"about": "Of an ideal gas that is trapped at every collision, and then either leaves or takes this step, on 15 sites a nm².", "collisions_per_site_and_s_at_10_Pa": [4700.0, 4300.0, 3900.0], "log10_chance_per_collision": {"rev-vdW-DF2": [0.0, 0.0, 0.0], "r²SCAN+rVV10": [0.0, 0.0, 0.0], "optB88-vdW": [0.0, 0.0, 0.0], "RPBE": [0.0, 0.0, 0.0], "range": [0.0, 0.0, 0.0], "range_without_RPBE": [0.0, 0.0, 0.0]}}}, "in_rev-vdW-DF2": {"apart": {"MoCp2Cl2*": "Mo to 1 Mo; C to 2 Mo (×2); C to 1 Mo (×3); H to 1 Mo; Cl to 2 Mo; Cl to 1 Mo", "Mo(cyclo[CCHCHCHCH])CpCl2*": "Mo to 4 Mo; C to 3 Mo; C to 1 Mo (×5); C to 2 Mo (×4); Cl to 1 Mo (×2)", "H*": "H to 3 Mo"}, "along_the_path": {"before": {"eV_against_the_top_on_the_structures_mesh": -0.01, "parting_C12–H13_Å": 1.26, "bonded": "Mo to 1 Mo; C to 2 Mo (×2); C to 1 Mo (×3); H to 1 Mo; Cl to 2 Mo; Cl to 1 Mo"}, "top": {"eV_against_the_top_on_the_structures_mesh": 0.0, "parting_C12–H13_Å": 1.42, "bonded": "Mo to 1 Mo; C to 3 Mo; C to 1 Mo (×3); H to 1 Mo; C to 2 Mo; Cl to 2 Mo; Cl to 1 Mo"}, "after": {"eV_against_the_top_on_the_structures_mesh": -3.36, "parting_C12–H13_Å": 2.61, "bonded": "Mo to 4 Mo; C to 2 Mo (×2); H to 2 Mo; C to 1 Mo (×3); Cl to 2 Mo; Cl to 3 Mo"}}, "at_the_top": {"bonds_to_the_slab_Å": {"Mo1–Mo(s)": [3.22], "C12–Mo(s)": [2.33, 2.34, 2.64], "C14–Mo(s)": [2.24], "H15–Mo(s)": [2.07], "C16–Mo(s)": [2.48], "C18–Mo(s)": [2.21], "C20–Mo(s)": [2.25, 2.43], "Cl22–Mo(s)": [2.5, 2.71], "Cl23–Mo(s)": [2.48]}, "own_bonds_Å": {"Mo1–C2": 2.25, "Mo1–C4": 2.35, "C2–C4": 1.43, "Mo1–C6": 2.36, "C4–C6": 1.41, "Mo1–C8": 2.24, "C6–C8": 1.43, "Mo1–C10": 2.19, "C2–C10": 1.44, "C8–C10": 1.45, "Mo1–C12": 2.24, "Mo1–H13": 1.72, "Mo1–C14": 2.25, "C12–C14": 1.5, "C14–H15": 1.15, "C14–C16": 1.46, "C16–C18": 1.46, "C12–C20": 1.55, "C18–C20": 1.48, "Mo1–Cl22": 2.54, "Mo1–Cl23": 2.56}, "bader_charge_e": -1.73, "bader_charges_e": {"Mo1": 1.24, "C2": -0.13, "C4": -0.1, "C6": -0.11, "C8": -0.14, "C10": -0.14, "C12": -0.52, "C14": -0.33, "C16": -0.18, "C18": -0.2, "C20": -0.31, "Cl22": -0.63, "Cl23": -0.61}, "work_function_eV": {"clean": 4.84, "with_it": 3.95}, "d_band_centre_of_the_bonded_atoms_when_clean_eV": -0.2, "largest_move_of_a_slab_atom_Å": 0.2, "wavenumbers_cm-1": "436i 43 47 62 63 94 99 112 140 157 191 197 244 251 260 265 337 349 377 383 428 467 566 580 583 585 654 696 713 741 778 797 801 807 814 821 824 840 856 877 907 927 966 981 988 999 1024 1038 1053 1097 1154 1183 1240 1262 1283 1323 1350 1399 1417 1888 2445 2981 3040 3074 3132 3134 3144 3150 3157", "structure_Å": "Mo1 0.00 0.00 3.26; C2 0.91 0.71 5.19; H3 1.68 1.48 5.26; C4 -0.49 0.93 5.37; H5 -0.98 1.90 5.47; C6 -1.16 -0.31 5.29; H7 -2.24 -0.46 5.34; C8 -0.19 -1.34 5.05; H9 -0.39 -2.40 4.97; C10 1.11 -0.70 5.01; H11 2.07 -1.21 4.91; C12 1.62 -0.44 1.78; H13 1.54 0.57 2.77; C14 0.98 -1.73 2.21; H15 -0.04 -2.07 1.79; C16 1.99 -2.77 2.31; H17 1.81 -3.75 2.77; C18 3.31 -2.14 2.33; H19 4.10 -2.45 3.01; C20 3.13 -0.72 1.96; H21 3.74 0.02 2.50; Cl22 -2.17 -0.80 2.22; Cl23 -0.54 2.40 2.55; Mo(s) 0.24 0.36 0.06; Mo(s) 1.05 -2.36 0.05; Mo(s) 2.89 0.32 -0.02; Mo(s) 3.85 -2.21 0.19; Mo(s) -1.69 -2.27 -0.01; Mo(s) -2.64 0.32 0.03; Mo(s) -0.76 2.89 0.13"}}, "notes": ["MoCp2Cl2* is taken as it lands from the gas, with no full bond from its Mo to the slab. A form with one may be much lower, and may be the one in which it lands on another face.", "Whatever has over nine atoms other than H is in a wider cell than the rest. Each energy is taken against its own cell's clean slab.", "Past the top further bonds part, to give MoH(cyclo[CCHCHCHCH])CpCl* + Cl*, so the path doesn't end at the equation's products, and any backward rate follows only from detailed balance."], "doubts": ["Some of these results are doubtful; see the notes after them."], "notes_on_the_results": {"doubts": ["Mo(cyclo[CCHCHCHCH])CpCl2* has a ring that lies on the slab, and holds its Mo by only one carbon, so it's well on the way to splitting.", "On PET-MAD the molecule broke as it landed in 28 of 64 tries, so it probably also has a faster way to split than this one."]}, "run_times": ["a search for a fragment's poses with the learned potential PET-MAD (123 atoms): 696 s on 16 vCPUs (AMD EPYC).", "a search for a step's saddles with the learned potential PET-MAD, 2 runs (123 atoms): 2,118 to 2,333 s each on 16 vCPUs (AMD EPYC).", "rev-vdW-DF2 search for a saddle and its ends in our DFT code, with the learned potential PET-MAD choosing the steps, 4 runs (123 atoms): 1,772 to 9,840 s each on 16 vCPUs (AMD EPYC, Intel Xeon).", "rev-vdW-DF2 relaxation of a slab in our DFT code (100 atoms): 112 s on 16 vCPUs (AMD EPYC).", "rev-vdW-DF2 single point on a slab in our DFT code, with a search for lower electronic states, 2 runs (100 atoms): 46 to 698 s each on 16 vCPUs (AMD EPYC).", "r²SCAN+rVV10 single point on a slab in our DFT code, with a search for lower electronic states, 2 runs (100 to 123 atoms): 342 to 370 s each on 16 vCPUs (AMD EPYC).", "optB88-vdW single point on a slab in our DFT code, with a search for lower electronic states, 2 runs (100 to 123 atoms): 82 to 159 s each on 16 vCPUs (AMD EPYC).", "RPBE single point on a slab in our DFT code, with a search for lower electronic states, 2 runs (100 to 123 atoms): 78 to 181 s each on 16 vCPUs (AMD EPYC, Intel Xeon).", "searches for saddles and their ends with a learned potential, and not DFT (123 atoms): 32 s on one shared H100.", "rev-vdW-DF2 relaxation of a held top in our DFT code, with the learned potential PET-MAD choosing the steps (123 atoms): 260 s on 16 vCPUs (Intel Xeon).", "a run of our DFT code that needed more memory (123 atoms): 533 s on 16 vCPUs (Intel Xeon).", "rev-vdW-DF2 single point on a slab in our DFT code, with a search for lower electronic states (123 atoms): 505 s on 32 vCPUs (AMD EPYC).", "rev-vdW-DF2 force constants of an adsorbate by finite differences in our DFT code, 4 runs (123 atoms): 1,495 to 2,319 s each on 16 vCPUs (AMD EPYC, Intel Xeon)."]}